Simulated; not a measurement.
{"formula": "Lu3Al5O12", "space_group": "Ia-3d", "property": "point defect", "of": {"defect": "O vacancy"}, "method": {"name": "DD-RSH-CAM supercell at one k-point, with the atoms held where r²SCAN left them after a search in PBEsol, and corrected for its size", "program": "VASP 6.6.1, with our DFT code for the band gap and the permittivities, and pydefect 0.10.1 for the correction", "known_error": "Seven anion vacancies' levels were 0.2 eV from measured ones on average."}, "notes": ["Charges from +2 to 0 were calculated, in a supercell of 80 atoms whose images lie 10.3 Å apart. There, at one mean-value k-point, away from Γ, VASP relaxed eight defect structures with PBEsol, and then, with r²SCAN, the best at each charge that the defect held. A relaxation stops, often at its first step in the second functional, once it is predicted to gain under 4 meV more in the first or 8 meV in the second, and that gain is counted. One that runs out of steps may have up to 50 meV left. The size correction (after Kumagai and Oba) uses a static permittivity of 11.7.", "In our tests on nine oxides of Zn, Cd or main-group metals, DD-RSH-CAM's gap was always wider than the measured one, by 0.7 eV on average. So this gap may be too wide, and levels may lie nearer one edge or both than is given.", "The remaining notes are on the crystal's structure and ground state.", "The gap in r²SCAN is typically 20 to 30% too narrow, by our tests."], "caution": "Some of these results are doubtful; see the notes after them.", "values": {"host_band_gap_eV": 8.53, "stable_charges": [2, 1, 0], "further_charges_may_be_stable": true, "transition_levels": [{"charges": "+2/+1", "above_valence_band_eV": 4.76, "below_conduction_band_eV": 3.77}, {"charges": "+1/0", "above_valence_band_eV": 5.14, "below_conduction_band_eV": 3.39}]}, "structure": {"cell": {"a": 11.898}, "sites": [["Lu", "24c", 0.125, 0, 0.25], ["Al", "16a", 0, 0, 0], ["Al", "24d", 0.375, 0, 0.25], ["O", "96h", 0.0298, 0.0522, 0.6495]], "relaxed_in": "r²SCAN", "starting_structure": "a calculated one from the Materials Project"}, "ground_state": {"method": "r²SCAN", "program": "our DFT code", "energy_above_hull_meV_per_atom": 0, "magnetic_order": "none"}, "notes_on_the_results": {"notes": ["VASP then ran DD-RSH-CAM on three of the defect's structures and on the perfect cell, with the atoms held. Those are the states that were stable in r²SCAN or might become so, and the hybrid hasn't tested any other charge. The valence-band top is the perfect cell's highest level, moved by r²SCAN's step from its k-point to the true top, and the gap of 8.5 eV is DD-RSH-CAM's by our DFT code. DD-RSH-CAM's share of exact exchange falls from 100% at short range to 29% at long range, which is the inverse of the crystal's electronic permittivity, and is half way between at 0.3 Å.", "As the Fermi level rises through the gap, the defect's charge goes from +2 to +1, then 0. (+2/+1) lies 4.76 eV above the valence-band top and 3.77 eV below the conduction-band bottom. (+1/0) lies 5.14 eV above the valence-band top and 3.39 eV below the conduction-band bottom. No negative state was found to be stable in the gap.", "Counting from the valence-band top, the study from r²SCAN's energies, in HSE06's gap of 6.6 eV, has (+2/+1) at 3.43 eV; (+1/0) at 3.93 eV. That puts (+2/+1) 3.20 eV and (+1/0) 2.71 eV below HSE06's conduction-band bottom.", "At a charge of +2, its 2 nearest Al (at first 1.76 to 1.92 Å away) move by 0.2 to 0.9 Å outwards. At a charge of +1, with one unpaired electron and 41% of the atoms' spin on one Al and one O, its 2 nearest Al (at first 1.76 to 1.92 Å away) move about 0.1 Å outwards. At a charge of 0, its 2 nearest Al (at first 1.76 to 1.92 Å away) move by up to 0.2 Å inwards.", "No run was made at a negative charge, since the search stops where PBEsol shows no level of the defect's own for more electrons, so such a state isn't ruled out."]}, "run_times": {"this_property": ["Our DFT code, r²SCAN DFPT permittivity and Born charges with their ground state (80 atoms, 3×3×3 k-mesh, further k-points of its own for the field's response): 50 s on 16 vCPUs (AMD EPYC).", "Our DFT code, RPA@r²SCAN dielectric matrix at one q-point with its ground state (80 atoms, 1 k-point, 3,513 empty bands, 100 eV screening cutoff): 4.3 min on 16 vCPUs (AMD EPYC).", "Our DFT code, DD-RSH-CAM single point (80 atoms, 2×2×2 k-mesh): 2.8 min on 16 vCPUs (AMD EPYC 9R45).", "Our DFT code, r²SCAN single point (80 atoms, 3×3×3 k-mesh): 28 s on 4 vCPUs (Intel Xeon 6975P-C).", "Our DFT code, HSE06 single point (80 atoms, 2×2×2 k-mesh): 4.0 min on 16 vCPUs (Intel Xeon).", "Our DFT code, r²SCAN single point with band energies (80 atoms, 3×3×3 k-mesh, bands at 4 k-points): 29 s on 4 vCPUs (AMD EPYC).", "Our DFT code, r²SCAN DFPT Γ-point phonons, permittivity and Born charges with their ground state (80 atoms, 3×3×3 k-mesh, further k-points of its own for the field's response): 3.8 min on 16 vCPUs (AMD EPYC).", "pydefect, finite-size charge corrections, 8 runs: 2 to 4 s each on 4 vCPUs, summing to 20 s.", "Its runs, timed or not, include those on the perfect crystal, and the semilocal search for the defect's structures."]}}